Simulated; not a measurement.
{"formula": "Ag2HgSiSe2S2", "space_group": "C2", "property": "elastic stiffness", "method": {"name": "r²SCAN, from the stresses under strains of about 1% with the atoms relaxed, at 0 K", "program": "dft", "known_error": "In our tests of r²SCAN on semiconductors and insulators without moments, the bulk modulus was typically 6% from the measured one (167 crystals), and the shear modulus 4%, mostly too high (57)."}, "notes": ["The constants are the independent ones, in Voigt's notation, with x along a and y in the plane of a and b.", "The first three moduli are a polycrystal's, as Hill's means of Reuss's and Voigt's bounds, and they give the sound speeds and the Debye temperature. The hydrostatic bulk modulus is a single crystal's, in the limit of zero pressure. The minimum conductivity is Cahill's estimate of what vibrations alone would carry in the same solid fully disordered, at high temperature, and isn't the crystal's.", "An elastically stable crystal can still have unstable vibrations.", "The values leave out spin–orbit coupling.", "The remaining notes are on the crystal's structure and ground state.", "r²SCAN puts Cu's and Ag's filled d levels too high, so such a compound's gap is typically 0.6 to 1.1 eV too narrow, and can close."], "structure": {"cell": {"a": 13.01, "b": 5.686, "c": 5.719, "beta": 115.34}, "sites": [["Ag", "4c", 0.2474, 0, 0.2932], ["Hg", "2a", 0, 0.567, 0], ["Si", "2b", 0, 0.0476, 0.5], ["Se", "4c", 0.1254, 0.8135, 0.8263], ["S", "4c", 0.1044, 0.2489, 0.3724]], "relaxed_in": "r²SCAN", "starting_structure": "a calculated one from the Open Quantum Materials Database"}, "values": {"bulk_modulus_GPa": 48.7, "shear_modulus_GPa": 14.1, "young_modulus_GPa": 38.7, "poisson_ratio": 0.37, "elastically_stable": true, "elastic_constants_GPa": {"C11": 64.2, "C12": 39.9, "C13": 37.5, "C22": 60.8, "C23": 43.8, "C33": 72.6, "C44": 15.5, "C55": 13.5, "C66": 19.2, "C15": -4.4, "C25": -0.8, "C35": 4.1, "C46": 0.8}, "density_g_per_cm3": 5.79, "hydrostatic_bulk_modulus_GPa": 48.5, "bulk_modulus_bounds_GPa": [48.5, 48.9], "shear_modulus_bounds_GPa": [13.5, 14.7], "universal_anisotropy_index": 0.45, "bulk_over_shear_modulus": 3.44, "young_moduli_along_x_y_z_GPa": [34.3, 27.7, 36.7], "linear_compressibilities_along_x_y_z_per_TPa": [8.07, 7.63, 4.91], "longitudinal_sound_speed_km_per_s": 3.42, "transverse_sound_speed_km_per_s": 1.56, "mean_sound_speed_km_per_s": 1.76, "debye_temperature_K": 182, "minimum_lattice_thermal_conductivity_W_per_m_K": 0.44}, "ground_state": {"method": "r²SCAN", "program": "dft", "energy_above_hull_meV_per_atom": 37, "magnetic_order": "none"}, "run_times": {"this_property": ["r²SCAN relaxation in a fixed cell for the elastic constants, 9 runs (8 atoms, 288 k-points): from 19 s (3 steps) to 1.8 min (6 steps) on 16 vCPUs, summing to 7.5 min.", "r²SCAN single point for the elastic constants (8 atoms, 288 k-points): 31 s on 4 vCPUs (AMD EPYC).", "Together these used 2.0 vCPU-hours."]}}